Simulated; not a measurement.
{"formula": "K4Ge9O20", "space_group": "I4_1/a", "property": "spin–orbit splittings at the band edges", "method": {"name": "r²SCAN with spin–orbit coupling", "program": "dft", "known_error": "In our tests on 11 semiconductors with no atom heavier than tellurium, r²SCAN's split-off energies were typically 5% under the measured ones (in Carrier and Wei, arXiv:cond-mat/0403409), while its gaps are usually too narrow, and its spin splittings have had only one test against measurement (Sakano et al., arXiv:1205.3005)."}, "notes": ["The bands, and so the gap, were made self-consistent with spin–orbit coupling, with no atom moved.", "The crystal has an inversion, which with time reversal keeps every level twofold, so no band's spins are split.", "Coordinates of k are in the reciprocal axes of the conventional cell.", "The remaining notes are on the crystal's structure and ground state.", "The gap in r²SCAN is typically 20 to 30% too narrow, by our tests."], "structure": {"origin_choice": 2, "cell": {"a": 15.777, "c": 7.542}, "sites": [["K", "16f", 0.0861, 0.0569, 0.1561], ["Ge", "4a", 0, 0.25, 0.125], ["Ge", "16f", 0.024, 0.342, 0.7586], ["Ge", "16f", 0.1409, 0.057, 0.683], ["O", "16f", 0.0212, 0.3283, 0.5062], ["O", "16f", 0.0284, 0.3391, 0.0013], ["O", "16f", 0.0375, 0.0571, 0.7628], ["O", "16f", 0.1272, 0.4009, 0.7513], ["O", "16f", 0.1731, 0.4539, 0.3768]], "relaxed_in": "r²SCAN", "starting_structure": "a calculated one from the Materials Project"}, "values": {"r²SCAN_gap_without_the_coupling_eV": 4.01, "r²SCAN_gap_with_the_coupling_eV": 4.01, "valence_top_at": "near k = (0.92, 0, 0.25)", "conduction_bottom_at": "Γ", "valence_spin_splitting_meV": 0, "valence_spin_splitting_coefficient_α_eV_Å": 0, "conduction_spin_splitting_meV": 0, "conduction_spin_splitting_coefficient_α_eV_Å": 0}, "ground_state": {"method": "r²SCAN", "program": "dft", "energy_above_hull_meV_per_atom": 0, "magnetic_order": "none"}, "notes_on_the_results": {"notes": ["Without the coupling, neither edge is a threefold level that lies clear of the other bands, so no split-off energy is given."]}, "run_times": {"this_property": ["r²SCAN+SOC single point with band energies (66 atoms, 3×3×3 k-mesh, with a search for the band edges over many further k-points): 56 s on 16 vCPUs (Intel Xeon)."]}}